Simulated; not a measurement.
{"formula": "ZnTa2O6", "space_group": "P4_2/mnm", "property": "point defect", "of": {"defect": "Al on Zn's site"}, "method": {"name": "HSE06 supercell at one k-point, with the atoms held where r²SCAN left them after a search in PBEsol, and corrected for its size", "program": "VASP 6.6.1, with our DFT code for the band gap and the permittivities, and pydefect 0.10.1 for the correction", "known_error": "Twenty donors' levels were 0.13 eV from measured ones on average, but the eight deeper than 0.1 eV were 0.3 off and the worst 1.2."}, "notes": ["Charges from +1 to −1 were calculated, in a supercell of 72 atoms whose images lie 9.5 Å apart. There, at one mean-value k-point, away from Γ, VASP relaxed nine defect structures with PBEsol, and then, with r²SCAN, the best at each charge that the defect held. A relaxation stops, often at its first step in the second functional, once it is predicted to gain under 4 meV more in the first or 8 meV in the second, and that gain is counted. One that runs out of steps may have up to 50 meV left. The size correction (after Kumagai and Oba) uses a static permittivity of 38 to 40 by axis.", "Only the nearest neighbours are listed, so longer bonds may be left out.", "In such a compound of Ta, HSE06's gap may be too wide as well as too narrow, and the levels' depths err with it.", "The remaining notes are on the crystal's structure and ground state.", "In a wide-gap oxide of Ti, V, Nb, Ta, Mo or W, the gap in r²SCAN is typically 0 to 15% below the measured edge of absorption, by our tests."], "caution": "Some of these results are doubtful; see the notes after them.", "values": {"host_band_gap_eV": 4.47, "stable_charges": null, "transition_levels": [{"charges": "+1/-1", "above_valence_band_eV": null, "below_conduction_band_eV": null}]}, "structure": {"cell": {"a": 4.739, "c": 9.188}, "sites": [["Zn", "2a", 0, 0, 0], ["Ta", "4e", 0, 0, 0.332], ["O", "4f", 0.3109, 0.3109, 0], ["O", "8j", 0.2957, 0.2957, 0.323]], "relaxed_in": "r²SCAN", "starting_structure": "a calculated one from the Materials Cloud three-dimensional crystals database, as copied in the data set Massive Atomic Diversity"}, "ground_state": {"method": "r²SCAN", "program": "our DFT code", "energy_above_hull_meV_per_atom": 7, "magnetic_order": "none"}, "notes_on_the_results": {"notes": ["VASP then ran HSE06 on three of the defect's structures and on the perfect cell, with the atoms held. Those are the states that were stable in r²SCAN or might become so, and the hybrid hasn't tested any other charge. The valence-band top is the perfect cell's highest level, moved by r²SCAN's step from its k-point to the true top, and the gap of 4.5 eV is HSE06's by our DFT code. These values leave out spin–orbit coupling, which narrows the ground state's gap by 0.02 eV.", "As the Fermi level rises through the gap, the defect's charge seems to go from +1 to −1. (+1/−1) isn't settled: at a charge of 0, the study in r²SCAN, with self-interaction taken out, traps its electron, and the hybrid binds it less than that study does, and by under 0.6 eV if at all, on a structure from that study. Whatever that state's energy, the charges +1 and −1 cross 4.15 eV above the valence-band top and 0.32 eV below the conduction-band bottom, so the donor level is at least that deep. The charge of −1 may not be stable at all, since the state at a charge of 0 may lie lower.", "Counting from the valence-band top, the study from r²SCAN's energies, in the same gap, has (+1/0) at 3.84 eV; (0/−1) unsettled at 4.36 eV. That study's energy at a charge of 0 isn't plain r²SCAN's, whose self-interaction tends to spread a carrier. The trapped electron's energy is taken from its orbital, as calculated in the same structure without that carrier.", "At a charge of +1, it has 6 O at 1.94 to 2.01 Å, where Zn had 6 O at 2.08 to 2.13 Å. At a charge of −1, it has 6 O at 1.89 to 1.97 Å, where Zn had 6 O at 2.08 to 2.13 Å.", "With self-interaction taken out, the study in r²SCAN traps an electron 0.63 eV from the conduction-band bottom, at a charge of 0. Methods can differ by half an eV or more on such a carrier, even on one structure.", "At a charge of −1 the extra electrons spread widely from each of the search's usual starting structures that settled in PBEsol, whose conduction band lies too low. So four distorted starting structures were relaxed again at a k-point where that band lies 0.22 eV higher. The lowest structure that kept those electrons localised was relaxed in r²SCAN at the usual k-point, and kept them there too.", "These further numbers aren't settled. A state at a charge of 0 isn't counted, since a carrier is bound less than in r²SCAN with its self-interaction taken out. If it is counted, then by HSE06's own states, at +1, 0 and −1, the metastable (+1/0) lies 0.31 eV below the conduction-band bottom.", "The remaining notes are on the crystal's structure and ground state.", "The crystal lies 7 meV per atom above another structure of this formula, a measured one (COD 2002311) in space group Pbcn."]}, "run_times": {"this_property": ["Our DFT code, r²SCAN single point (18 atoms, 75 k-points): 10 s on 4 vCPUs (AMD EPYC).", "Our DFT code, HSE06 single point with band energies (18 atoms, 32 k-points, bands at 1 k-point): 25 s on 16 vCPUs (AMD EPYC).", "Our DFT code, r²SCAN single point with band energies (18 atoms, 108 k-points, bands at 4 k-points): 9 s on 4 vCPUs (AMD EPYC).", "Our DFT code, r²SCAN DFPT Γ-point phonons, permittivity and Born charges with their ground state (18 atoms, 75 k-points, further k-points of its own for the field's response): 22 s on 16 vCPUs (AMD EPYC).", "pydefect, finite-size charge corrections, 19 runs: 2 to 3 s each on 4 vCPUs (AMD EPYC), summing to 52 s.", "Its runs, timed or not, include those on the perfect crystal, and the semilocal search for the defect's structures."]}}